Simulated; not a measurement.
{"formula": "YNi2", "space_group": "P6/mmm", "property": "magnetocrystalline anisotropy and orbital moments", "method": {"name": "r²SCAN with spin–orbit coupling, in the projected form, by second variation, summed by tetrahedra", "program": "dft", "known_error": "On 20 ferromagnetic metals in our tests, given their measured structures and orders, it had the measured easy direction for 16 and the anisotropy constant within a factor of two for 10, but another order can reverse its sign. r²SCAN has no unique form for spins that can tilt. On 60 random magnets with small cells, in the DFT code but with smearing, older PAW data and coarser k-meshes, the spin–orbit part in its multicollinear form, which we trust less, differed from the projected form's by a median of 21%, and had the other sign for 6. In the projected form, second variation came within 10% of self-consistent runs for 56 of the 58 of those that had both."}, "notes": ["The anisotropy is for 0 K, and includes the dipolar energy. We haven't tested the orbital moments against measurements."], "caution": "The crystal's structure or ground state is in some doubt; see the notes after the results.", "structure": {"cell": {"a": 3.94, "c": 3.81}, "sites": [["Y", "1a", 0, 0, 0], ["Ni", "2d", "1/3", "2/3", 0.5]], "relaxed_in": "r²SCAN", "starting_structure": "a calculated one from the Alexandria database"}, "values": {"anisotropy_constant_MJ_per_m3": 0.71, "anisotropy_energy_meV_per_magnetic_atom": 0.11, "easy_axis": "c", "direction_is_clear_of_the_k_point_error": true, "orbital_moments_μB": {"spins along c": {"Ni": 0.037}, "spins along a": {"Ni": 0.018}}}, "ground_state": {"method": "r²SCAN", "program": "dft", "energy_above_hull_meV_per_atom": 28, "magnetic_order": "antiferromagnetic"}, "notes_on_the_results": {"notes": ["In the calculated order, spins are parallel out to 2.27 Å, and opposed in all of the Ni–Ni pairs at 3.81 Å and in none at 3.94 Å. The real crystal's pattern can be another.", "Spin–orbit coupling is added to the collinear state by second variation. In r²SCAN the spin moments within atomic spheres are Ni ±0.39 μB.", "The easy axis is c. Spins at right angles to it, along a, cost 0.114 meV per magnetic atom more, so K = 0.71 MJ/m³, to within about 0.01 from the k-points and how they are summed.", "In meV per magnetic atom, the energy along a less that along c is made of +0.114 from spin–orbit coupling in second variation with smearing, +0.003 from removing the smearing and −0.003 from the dipolar fields between the atoms (without a sample's shape). Half the change in each element's spin–orbit energy is Y −0.001, Ni +0.114. That splits what two elements cause together equally between them, and would add up to the first part if second order were exact.", "Orbital moments are means over a site's atoms, projected on orthogonalised (Löwdin) atomic orbitals, in second variation, and positive where parallel to the atom's spin.", "The dipolar part is summed over the spin density of the run without spin–orbit coupling. It leaves out each atom's field on itself, taking an atom to be all the points that lie nearest to it.", "In its projected form, r²SCAN sees the spin density only along the direction that is being tested, so a tilt of the spins away from that direction has no exchange field.", "The finest k-mesh has 4,000 points. The directions' energies are summed on it by tetrahedra, which have no smearing but converge more slowly with the k-mesh. The density, the spin and orbital moments and the elements' shares have a Gaussian smearing of 0.1 eV. The PAW data and the cutoff, of 528 eV, are the defaults of the DFT code.", "The remaining notes are on the crystal's structure and ground state.", "Another structure of this formula, one from the Materials Project in space group Fd-3m, lies 23 meV per atom below the crystal.", "DFT often gives a metal weak moments that the real one lacks, so this one's may not be real."]}, "run_times": {"this_property": ["r²SCAN single point (6 atoms, 500 k-points, spin-polarised): 10 s on 4 vCPUs (Intel Xeon).", "NumPy and SciPy, dipolar sum over the spin density: 2 s on 4 vCPUs (Intel Xeon).", "r²SCAN single point with force-theorem magnetic anisotropy, continued from the converged state (6 atoms, 500 k-points, 4,000-point k-mesh for the non-self-consistent bands, spin-polarised): 89 s on 4 vCPUs (Intel Xeon).", "Together these used 6.7 vCPU-minutes."]}}